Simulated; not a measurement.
{"formula": "Cd2ZnTe3", "space_group": "Cc", "property": "point defect", "of": {"defect": "Li on Cd's site", "site": ["Cd", "4a", 0, 0.0845, 0]}, "method": {"name": "HSE06 supercell at one k-point, with the atoms held where r²SCAN+rVV10 left them after a search in PBEsol, and corrected for its size", "program": "VASP 6.6.1, with our DFT code for the band gap and the permittivities, and pydefect 0.10.1 for the correction", "known_error": "Only two deep acceptors' levels were checked, which were 0.06 and 0.13 eV deeper than measured."}, "notes": ["Only the nearest neighbours are listed, so longer bonds may be left out.", "A shallow level's depth isn't the hybrid's own, since the model takes its mass and permittivity from the study in r²SCAN.", "The remaining notes are on the crystal's structure and ground state.", "The gap in r²SCAN+rVV10 is typically 20 to 30% too narrow, by our tests.", "With spin–orbit coupling a gap in r²SCAN+rVV10 is usually too narrow, so it needn't be nearer the real one than the gap without."], "caution": "Some of these results are doubtful; see the notes after them.", "values": {"host_band_gap_eV": 1.76, "stable_charges": [0, -1], "transition_levels": [{"charges": "0/-1", "above_valence_band_eV": 0.05, "below_conduction_band_eV": 1.71, "kind": "shallow acceptor"}]}, "structure": {"cell": {"a": 7.791, "b": 13.542, "c": 7.771, "beta": 109.16}, "sites": [["Cd", "4a", 0, 0.0845, 0], ["Cd", "4a", 0.0022, 0.2542, 0.4994], ["Zn", "4a", 0.0006, 0.4203, 0.9987], ["Te", "4a", 0.1166, 0.4253, 0.3602], ["Te", "4a", 0.1208, 0.2601, 0.8823], ["Te", "4a", 0.1423, 0.0843, 0.3832]], "relaxed_in": "r²SCAN+rVV10", "starting_structure": "a calculated one from the Alexandria database"}, "ground_state": {"method": "r²SCAN+rVV10", "program": "our DFT code", "energy_above_hull_meV_per_atom": 4, "magnetic_order": "none"}, "notes_on_the_results": {"notes": ["Charges from +1 to −1 were calculated, in a supercell of 48 atoms whose images lie 11.9 Å apart. There, at one mean-value k-point, away from Γ, VASP relaxed ten defect structures with PBEsol, and then, with r²SCAN+rVV10, the best at each charge that the defect held. A relaxation stops, often at its first step in the second functional, once it is predicted to gain under 4 meV more in the first or 8 meV in the second, and that gain is counted. One that runs out of steps may have up to 50 meV left. The size correction (after Kumagai and Oba) uses a static permittivity of 10.5 to 10.6 by axis. Of two sites it is on the one that is lowest at a charge of −1, by 0.01 eV in PBEsol. Its other charges were started only there, and on another site its levels may differ.", "VASP then ran HSE06 on two of the defect's structures and on the perfect cell, with the atoms held. Those are the states that were stable in r²SCAN or might become so, and the hybrid hasn't tested any other charge. The valence-band top is the perfect cell's highest level, moved by r²SCAN's step from its k-point to the true top, and the gap of 1.8 eV is HSE06's by our DFT code. These values leave out spin–orbit coupling, which narrows the ground state's gap by 0.26 eV.", "As the Fermi level rises through the gap, the defect's charge goes from 0 to −1. (0/−1) is shallow: no deeper state of its hole was found, and a hydrogen-like model with a calculated band mass of 0.44 free-electron masses binds it by roughly 0.054 eV. No positive state was found to be stable in the gap.", "Counting from the valence-band top, the study from r²SCAN+rVV10's energies, in the same gap, has (0/−1) shallow, about 0.054 eV from the valence-band top by a hydrogen-like model.", "At a charge of −1, it has 4 Te at 2.72 to 2.74 Å, where Cd had 4 Te at 2.82 Å.", "In HSE06 some of the charge is in a band at a charge of 0, so that state is left out.", "These further numbers aren't settled. A state at a charge of 0 isn't counted, since some of the charge is in a band. If it is counted, then by HSE06's own states, at 0 and −1, (0/−1) lies 0.18 eV above the valence-band top. The energy of so spread a hole depends on the cell. At its one k-point, the perfect crystal's highest filled level lies 0.08 eV below the valence-band top, and the hole gains up to 0.08 eV by exchange with itself."]}, "run_times": {"this_property": ["Our DFT code, r²SCAN single point, 2 runs (12 atoms): 16 s (3×3×3 k-mesh) and 49 s (108 k-points) on 4 vCPUs (AMD EPYC).", "Our DFT code, r²SCAN single point with band energies (12 atoms, 3×3×3 k-mesh, bands at 80 k-points): 20 s on 16 vCPUs (AMD EPYC).", "Our DFT code, r²SCAN single point with band energies, 2 runs (12 atoms): 19 s (3×3×3 k-mesh, bands at 5 k-points) and 30 s (60 k-points, bands at 4 k-points) on 4 vCPUs.", "Our DFT code, HSE06 single point (12 atoms, 36 k-points): 2.8 min on 16 vCPUs (AMD EPYC).", "Our DFT code, r²SCAN DFPT Γ-point phonons, permittivity and Born charges with their ground state (12 atoms, 4×4×4 k-mesh, 6×6×6 k-mesh for the density and further k-points of its own for the field's response): 3.5 min on 16 vCPUs (AMD EPYC).", "pydefect, finite-size charge corrections, 10 runs: 2 to 6 s each on 4 vCPUs (AMD EPYC), summing to 34 s.", "Its runs, timed or not, include those on the perfect crystal, and the semilocal search for the defect's structures."]}}